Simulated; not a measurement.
{"material": "amorphous Hf₅₇Al₄₃ oxynitride with 18% N", "family": "amorphous high-κ oxides", "design": {"base": "Hf", "second": "Al", "second_percent": 43, "third": null, "third_percent": 0, "fourth": null, "fourth_percent": 0, "nitrogen": 18}, "nominal_atomic_percent": {"Al": 16.3, "Hf": 21.61, "N": 11.18, "O": 50.91}, "method": "One cell of this glass, which learned potentials quenched from the melt and DFT then relaxed. One cell's values scatter about the glass's. Springs kept the hot anions from pairing. So fast a quench leaves more disorder than a real glass has, and the composition may really crystallise or unmix. VASP then calculated the cells in r²SCAN+rVV10 at one k-point, without spin. A cell counts as relaxed if no force is over 0.15 eV/Å. A learned potential proposes how the ions follow a strain or a field, and directions in which it slides are pinned. That can leave one cell's modulus a fifth too high. The moduli are Voigt's averages, an upper bound. Neighbours are counted within 1.32 times the cation's usual distance to its three nearest anions, and their means are over the cations. The mean bond length averages each kind of bond's median. The formation energy is from the elements' crystals and molecules, whose runs had their own cutoff and k-meshes, with no correction. The electrons' responses are plain r²SCAN's. The spectrum is of independent electrons on a finer mesh, with the empty bands raised by HSE06's shift. Tauc's line is fitted where α is 30,000 to 200,000 per cm, and no gap is given where it ends well below the cells' lowest transitions. The index is at 633 nm, from ε∞ in a finite field, with that spectrum's dispersion.", "check_against_measurements": {"summary": "Against measurements on dense films and bulk glasses of oxides and oxynitrides, this method's mean error, and its root-mean-square error in a change, were: density 1% low and 5% (45 cases); Young's modulus 18% low and 21% (29 cases); index 1% high and 3% (34 cases); dielectric constant κ 3% low and 37% (76 cases); Tauc gap 13% low and 23% (31 cases, and 1 with no value). Over amorphous materials of all sorts, they were 1% high and 2% for 50 bond lengths, and 1% high and 13% for 53 coordination numbers. No formation energy or thermal conductivity was compared.", "properties": {"density": {"bar": "met", "least_change_taken_as_resolved": "12%"}, "Young's modulus": {"bar": "missed, with an error in a change of 21% (23% among films), against a bar of 11% and 64% for predicting no change", "least_change_taken_as_resolved": "26%"}, "refractive index": {"bar": "missed, with an error in a change of 4.1% among films, against a bar of 3.5% and 19% for predicting no change", "least_change_taken_as_resolved": "7%"}, "dielectric constant κ": {"bar": "missed, with an error in a change of 37% (45% among films), against a bar of 15% and 90% for predicting no change", "least_change_taken_as_resolved": "57%"}, "Tauc gap": {"bar": "missed, with an error in a change of 23%, against a bar of 9% and 39% for predicting no change", "least_change_taken_as_resolved": "26%"}, "mean bond length": {"bar": "missed, with an error in a change of 2.7% among films, against a bar of 2% and 22% for predicting no change", "least_change_taken_as_resolved": "4%"}, "mean coordination number": {"bar": "missed, with an error in a change of 13% (15% among films), against a bar of 10% and 69% for predicting no change", "least_change_taken_as_resolved": "17%"}}}, "atoms_in_the_cell": {"Al": 17, "Hf": 21, "N": 11, "O": 51}, "density_g_per_cm3": 7.247, "youngs_modulus_gpa": 161.917, "mean_coordination": 5.395, "mean_bond_length_angstrom": 2.005, "formation_energy_ev_per_atom": -3.114, "static_dielectric_constant": 16.216, "refractive_index": 2.055, "tauc_gap_ev": 4.076, "bulk_modulus_gpa": 131.041, "shear_modulus_gpa": 62.561, "electronic_dielectric_constant": 4.074, "hse06_gap_between_levels_at_gamma_ev": 3.97, "failures": [], "structure_from_the_learned_potential": {"cubic_cell_side_angstrom": 10.611, "positions_angstrom": {"Al": [[4.711, 2.058, 2.352], [7.545, 2.405, 1.963], [5.018, 0.59, 5.023], [1.995, 1.902, 8.056], [1.582, 4.62, 7.927], [2.332, 0.606, 2.577], [9.911, 2.761, 6.717], [8.797, 4.338, 4.256], [3.901, 6.144, 0.42], [7.527, 2.264, 8.728], [7.475, 9.568, 8.408], [5.388, 8.464, 6.117], [2.584, 10.141, 6.389], [10.367, 1.028, 9.231], [10.271, 10.571, 6.43], [7.715, 2.017, 5.426], [1.073, 4.794, 2.885]], "Hf": [[6.29, 8.028, 0.641], [7.361, 9.592, 3.442], [8.541, 7.85, 5.951], [3.089, 2.763, 4.849], [9.742, 9.908, 1.29], [10.114, 3.772, 10.489], [2.597, 3.134, 0.013], [9.037, 6.905, 2.129], [6.295, 4.685, 10.285], [4.638, 2.942, 7.759], [8.735, 6.528, 9.312], [5.906, 5.084, 3.294], [7.23, 4.798, 6.98], [4.251, 8.018, 8.681], [3.76, 7.925, 2.893], [1.041, 6.576, 0.184], [5.152, 0.756, 10.121], [0.958, 7.814, 7.383], [0.512, 8.052, 4.291], [3.356, 5.928, 5.509], [10.145, 1.779, 3.363]], "N": [[2.886, 3.613, 8.66], [8.161, 4.334, 9.322], [8.832, 3.971, 5.996], [0.981, 9.461, 5.792], [9.578, 1.357, 5.443], [9.134, 8.523, 3.823], [0.867, 2.256, 9.896], [7.916, 6.647, 7.424], [1.331, 4.472, 1.046], [10.392, 7.093, 5.88], [3.762, 1.217, 8.845]], "O": [[9.161, 2.612, 1.277], [2.669, 6.874, 1.544], [6.731, 8.396, 5.035], [0.187, 6.335, 3.042], [4.495, 7.131, 6.812], [9.519, 10.451, 10.1], [10.544, 7.61, 9.093], [2.467, 7.435, 4.443], [2.788, 6.885, 9.682], [6.754, 0.534, 4.762], [0.029, 8.136, 1.183], [10.309, 3.797, 3.491], [3.637, 4.114, 6.256], [5.291, 6.672, 9.884], [0.398, 5.15, 9.125], [7.992, 8.708, 1.58], [2.519, 1.3, 6.321], [6.925, 2.477, 7.063], [4.757, 6.562, 4.157], [9.772, 5.797, 0.56], [3.387, 1.556, 1.244], [2.003, 6.128, 7.079], [4.583, 3.505, 3.331], [0.662, 0.479, 7.856], [7.674, 8.323, 9.627], [8.007, 5.67, 3.373], [4.826, 2.073, 5.843], [4.223, 9.727, 5.579], [6.661, 3.953, 1.607], [5.904, 9.068, 7.683], [0.556, 0.464, 2.05], [0.929, 3.219, 7.039], [6.003, 2.646, 9.68], [5.17, 6.581, 1.737], [8.811, 9.57, 7.098], [2.696, 8.993, 7.792], [5.617, 4.645, 8.233], [1.596, 1.893, 3.669], [4.002, 1.037, 3.638], [5.611, 9.0, 2.498], [4.939, 9.275, 10.254], [6.331, 4.801, 5.202], [8.561, 0.499, 2.609], [4.238, 4.426, 0.375], [9.241, 2.039, 8.301], [7.007, 0.508, 9.108], [2.612, 9.515, 2.743], [7.882, 2.802, 3.733], [2.287, 4.63, 4.167], [7.489, 6.348, 0.544], [6.111, 1.365, 1.569]]}}, "structure_relaxed_by_dft": {"cubic_cell_side_angstrom": 10.586, "positions_angstrom": {"Al": [[4.667, 2.014, 2.356], [7.528, 2.361, 1.967], [5.015, 0.596, 5.017], [1.976, 1.891, 8.06], [1.605, 4.615, 7.9], [2.29, 0.566, 2.632], [9.887, 2.758, 6.699], [8.793, 4.345, 4.237], [3.878, 6.118, 0.428], [7.508, 2.279, 8.726], [7.497, 9.538, 8.383], [5.415, 8.442, 6.1], [2.609, 10.12, 6.393], [10.329, 1.021, 9.206], [10.254, 10.541, 6.402], [7.687, 2.062, 5.423], [1.083, 4.809, 2.878]], "Hf": [[6.265, 7.999, 0.633], [7.33, 9.602, 3.423], [8.563, 7.799, 5.867], [3.067, 2.76, 4.842], [9.68, 9.896, 1.28], [10.101, 3.772, 10.449], [2.598, 3.108, 0.036], [9.021, 6.895, 2.115], [6.272, 4.669, 10.277], [4.622, 2.901, 7.739], [8.722, 6.514, 9.272], [5.888, 5.054, 3.282], [7.182, 4.785, 6.984], [4.259, 7.977, 8.648], [3.762, 7.896, 2.918], [1.039, 6.585, 0.173], [5.166, 0.739, 10.112], [0.955, 7.796, 7.325], [0.608, 8.165, 4.17], [3.391, 5.892, 5.516], [10.1, 1.792, 3.357]], "N": [[2.878, 3.595, 8.67], [8.118, 4.319, 9.265], [8.751, 3.918, 5.965], [1.012, 9.471, 5.762], [9.547, 1.355, 5.42], [9.15, 8.588, 3.754], [0.856, 2.244, 9.886], [7.927, 6.628, 7.378], [1.325, 4.476, 1.031], [10.426, 7.126, 5.773], [3.748, 1.208, 8.861]], "O": [[9.139, 2.637, 1.271], [2.666, 6.895, 1.541], [6.738, 8.397, 4.993], [0.207, 6.354, 3.003], [4.541, 7.095, 6.793], [9.472, 10.411, 10.051], [10.526, 7.597, 9.052], [2.48, 7.371, 4.465], [2.79, 6.849, 9.656], [6.747, 0.564, 4.745], [0.02, 8.144, 1.166], [10.302, 3.808, 3.483], [3.563, 4.075, 6.29], [5.278, 6.634, 9.863], [0.388, 5.138, 9.079], [7.944, 8.694, 1.576], [2.563, 1.308, 6.351], [6.88, 2.478, 7.074], [4.77, 6.557, 4.141], [9.749, 5.799, 0.535], [3.332, 1.501, 1.272], [2.021, 6.12, 7.056], [4.564, 3.466, 3.324], [0.663, 0.487, 7.833], [7.659, 8.284, 9.602], [7.984, 5.692, 3.401], [4.837, 2.098, 5.797], [4.239, 9.697, 5.576], [6.647, 3.921, 1.615], [5.926, 9.036, 7.666], [0.526, 0.449, 2.068], [0.928, 3.214, 7.024], [5.988, 2.629, 9.681], [5.145, 6.558, 1.735], [8.826, 9.502, 7.066], [2.707, 8.949, 7.764], [5.569, 4.626, 8.228], [1.569, 1.875, 3.692], [3.958, 0.99, 3.641], [5.553, 8.996, 2.483], [4.936, 9.242, 10.21], [6.239, 4.775, 5.209], [8.49, 0.553, 2.558], [4.219, 4.398, 0.405], [9.212, 2.037, 8.276], [7.004, 0.504, 9.083], [2.435, 9.425, 2.906], [7.876, 2.814, 3.714], [2.309, 4.618, 4.143], [7.466, 6.319, 0.558], [6.071, 1.34, 1.569]]}}, "run_times": ["melt and quench on the learned potential PET-MAD-S 1.6 (with VASP's single points, to correct its pressure), 6 runs (98 to 103 atoms): 3,430 to 7,391 s each on 4 vCPUs (AMD EPYC, Intel Xeon).", "r²SCAN+rVV10 relaxation in VASP, 6 runs (98 to 103 atoms): 255 to 1,037 s each on 16 vCPUs (AMD EPYC, Intel Xeon).", "r²SCAN response to a field in VASP, 4 runs (98 to 103 atoms): 692 to 3,019 s each on 16 vCPUs (AMD EPYC, Intel Xeon).", "r²SCAN+rVV10 force constants in VASP, 4 runs (98 to 103 atoms): 470 to 825 s each on 16 vCPUs (AMD EPYC, Intel Xeon).", "r²SCAN+rVV10 elastic constants in VASP, 6 runs (98 to 103 atoms): 721 to 1,554 s each on 16 vCPUs (AMD EPYC, Intel Xeon).", "HSE06 levels in VASP, 4 runs (98 to 103 atoms): 215 to 262 s each on 16 vCPUs (AMD EPYC).", "r²SCAN optical spectrum in VASP, 4 runs (98 to 103 atoms): 708 to 855 s each on 16 vCPUs (AMD EPYC)."]}